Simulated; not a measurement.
{"formula": "BaCa2MgCl8", "space_group": "P2/m", "property": "relaxed structure and formation energy", "method": {"name": "r²SCAN+rVV10", "program": "dft"}, "notes": ["The hull is built from a list of measured and predicted phases of these elements, in the same method. Most of those were relaxed by a learned potential and then loosely by DFT, which in a few left the potential's cell as it was.", "A label such as Cl1 counts that element's sites, in the structure's order.", "The formation energy is relative to bcc Ba, fcc Ca, hcp Mg and Cl₂ molecules.", "Our list of phases has no other structure of this formula, so none was compared.", "The gap of a halide in r²SCAN+rVV10 is typically 25 to 35% too narrow, by our tests."], "values": {"formation_energy_eV_per_atom": -2.647, "energy_above_hull_meV_per_atom": 72, "cohesive_energy_eV_per_atom": 4.23, "band_gap_eV": 5.49, "gap_is_direct": true, "least_direct_gap_eV": 5.49, "density_g_per_cm3": 2.61, "volume_Å3_per_atom": 27.86, "magnetic_order": "none", "dimensions_of_bonding": 3, "is_polar": false, "nearest_neighbours_Å": {"Mg–Cl": 2.49, "Ca–Cl": 2.72, "Ba–Cl": 2.99}, "neighbours": {"Ba": "6 Cl (2 at 2.99 and 4 at 3.02 Å) [BaCl₆ octahedron, angles 71 to 109°]", "Ca": "6 Cl (2 at 2.72, 2 at 2.76 and 2 at 2.77 Å) [CaCl₆ octahedron, angles 72 to 100°]", "Mg": "6 Cl (4 at 2.49 and 2 at 2.62 Å) [MgCl₆ octahedron]", "Cl1": "2 Ca at 2.77 Å and 1 Ba at 2.99 Å", "Cl2": "1 Mg at 2.62 Å and 2 Ca at 2.76 Å", "Cl3": "1 Mg at 2.49 Å, 1 Ca at 2.72 Å and 1 Ba at 3.02 Å"}, "shortest_distances_of_other_pairs_Å": {"Ca–Ca": 3.95}, "lowest_mixture_of_other_formulas": [{"formula": "CaCl2", "space_group": "Pbca", "share_of_atoms": 0.5, "formation_energy_eV_per_atom": -2.808, "structure_is_by_analogy": true}, {"formula": "BaCl2", "space_group": "Pnma", "share_of_atoms": 0.25, "formation_energy_eV_per_atom": -3.03, "structure_is_from": "the Materials Project"}, {"formula": "MgCl2", "space_group": "R-3m", "share_of_atoms": 0.25, "formation_energy_eV_per_atom": -2.229, "structure_is_from": "the Materials Project"}], "energy_above_that_mixture_meV_per_atom": 72}, "structure": {"cell": {"a": 6.209, "b": 8.434, "c": 6.385, "beta": 91.03}, "sites": [["Ba", "1a", 0, 0, 0], ["Ca", "2l", 0.5, 0.2659, 0.5], ["Mg", "1b", 0, 0.5, 0], ["Cl", "2m", 0.2692, 0, 0.6162], ["Cl", "2n", 0.2493, 0.5, 0.6733], ["Cl", "4o", 0.238, 0.2909, 0.155]], "relaxed_in": "r²SCAN+rVV10", "before_relaxation": {"source": "a calculated one from the Alexandria database", "space_group": "P2/m", "cell": {"a": 6.406, "b": 8.541, "c": 6.533, "beta": 91.42}, "sites": [["Ba", "1a", 0, 0, 0], ["Ca", "2l", 0.5, 0.267, 0.5], ["Mg", "1b", 0, 0.5, 0], ["Cl", "2m", 0.2955, 0, 0.6451], ["Cl", "2n", 0.2728, 0.5, 0.6909], ["Cl", "4o", 0.2158, 0.2913, 0.1753]]}}, "notes_on_the_results": {"notes": ["DFT reaches this structure both by itself and after a learned potential has taken the relaxation's first steps. No distortion of lower symmetry was looked for, except any that an order of spins or orbitals brings, so the crystal may be unstable against one.", "Through its 6 Cl, Ba shares edges with 2 Mg, and corners with 8 Ca. Through its 6 Cl, Ca shares edges with 2 Ca, and corners with 4 Ba and 4 Mg. Through its 6 Cl, Mg shares edges with 2 Ba, and corners with 8 Ca.", "The CaCl₂ in the mixture lies 10 meV per atom below a measured form, which is in space group Pnnm (COD 1011280).", "No moments survive from a start with parallel spins.", "The band gap is direct, at Γ. The valence bands are as high at the zone-boundary point k = (0.5, 0, 0), to within 0.01 eV. Here k is in the reciprocal axes of the conventional cell."], "on_the_method": {"known_error": "On compounds with a large volume per atom in our tests, it missed measured formation enthalpies by 0.06 eV per atom and volumes by 1.7% on average. Its competing phases and elements may have used any of our builds. Put on one zero, their energies agreed within 0.13 meV per atom in nine of ten, but about one magnetic run in fifty ended in another state."}}, "run_times": {"relaxation_and_ground_state": ["The learned potential PET-MAD, first guess at the structure, which DFT may not use (12 atoms): 13 s on 4 vCPUs (AMD EPYC).", "r²SCAN+rVV10 single point, 2 runs (12 atoms, 36 k-points, spin-polarised): 12 to 13 s each on 4 vCPUs (AMD EPYC).", "r²SCAN+rVV10 single point (12 atoms, 108 k-points): 4 s on 16 vCPUs (AMD EPYC).", "r²SCAN+rVV10 relaxation, 2 runs (12 atoms, 5 steps): 8 s (3×3×3 k-mesh) and 10 s (36 k-points) on 16 vCPUs (Intel Xeon).", "r²SCAN+rVV10 single point with band energies, 2 runs (12 atoms, 36 k-points): 6 s (bands at 88 k-points) and 6 s (bands at 30 k-points) on 16 vCPUs.", "r²SCAN+rVV10 single point with band energies (12 atoms, 36 k-points, bands at 10 k-points): 7 s on 4 vCPUs (AMD EPYC).", "Together these used 12 vCPU-minutes."]}}